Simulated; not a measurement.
{"subject": "Diffusion of one Ag adatom on bare AlN(10-10)", "series": ["Adatoms on bare AlN(10-10), in which the adatom changes", "Ag adatoms on bare faces of compounds and semiconductors, in which the substrate changes"], "substrate": "The cell has Al₄₈N₄₈ and one adatom, in 10.56 × 9.95 Å at 118°, and is 24.4 Å high. The slab was cut from the bulk crystal, with 4 bilayers and a bare, relaxed back. The lowest 2 are held. Its lattice constants are r²SCAN+rVV10's. The clean slab was relaxed in each semilocal method, also from one random shake, which found nothing lower by over 0.02 eV.", "method": {"r²SCAN+rVV10": "Plane-wave PAW in the DFT code, with a cutoff of 510 eV (the middle of a smooth one), 2 × 2 k-points centred on Γ, Gaussian smearing of 0.01 eV extrapolated to zero, and a dipole correction. Spin is collinear, with a free moment. Each site and saddle is converged to 0.03 eV/Å on DFT's own forces, and each saddle's DFT curvature along its path is negative or nearly zero, unless a doubt says otherwise. Forces had an SCF tolerance of 1e-6 eV an atom, which is looser than the default. Each energy had the default, and the program's search for lower electronic states.", "rev-vdW-DF2": "Converged in the same way in the same cell, with a cutoff of 510 eV. r²SCAN+rVV10's points didn't give its barriers, so it had a search of its own, from those paths.", "PBEsol": "Converged in the same way in the same cell, with a cutoff of 510 eV. r²SCAN+rVV10's points didn't give its barriers, so it had a search of its own, from those paths.", "HSE06+D3(BJ)": "Single points on r²SCAN+rVV10's structures, at 510 eV, with the search for lower electronic states. D3 has its published weights, under which its coefficients can jump along a path, so the barriers are HSE06's without it. Only each route's highest saddle was repeated.", "search": "The learned potential PET-MAD-S v1.6.0 and then PET-OMat-S v1.0.0, corrected to this case's 34 r²SCAN+rVV10 points, proposed the structures. From 14 unlike places it found 3 sites and traced 7 paths between sites. Exchange with the surface's atoms isn't covered. Every energy here is DFT's, but which sites a saddle joins, and the stability of each point in other directions, rest on that corrected potential. Routes that stop at a minimum beneath the surface weren't sought.", "left_out": "The energies have no zero-point or thermal part, and no spin–orbit coupling. The cell is neutral, and the surface has no defects but those named."}, "known_errors": ["Against 87 measured barriers on flat faces, mostly of metals, r²SCAN+rVV10's median error is 26% (0.08 eV), more often too high than too low, which misses our mark of 20%. Between cases that share an adatom or a substrate and differ by over 0.1 eV, it has the right order in 169 of 186 pairs, with a mean error of 47% of the mean difference. The measurements have errors too, and those of different laboratories sometimes differ severalfold. Only 9 of them aren't on metals (Ge(001), Si(001), TiO2(110), graphene), and there the median error is 31% (0.09 eV), or 26% in PBEsol.", "Against 26 measured adsorption energies of metal atoms, nearly all on metals, r²SCAN+rVV10's median error is 26% (0.53 eV; always guessing the measured median gives 15%), and it binds too strongly in 21. That misses our mark of 10%.", "A harder search from other starts, begun on another potential, was made for 19 random cases of this sort (4 slower ones, on the less symmetric faces above all, had not ended, and may do worse). It changed 1 of 18 barriers by over 0.03 eV (+0.12 eV), and 3 more had a value in only one of the searches. Rearranged structures are only met by chance, and it met one over 0.1 eV below the usual search's lowest in 4 of those cases. In one its lowest site was 0.1 eV (3%) lower.", "Thicker or wider slabs of this sort weren't tried with an adatom."], "meanings": "An adsorption energy is from the clean slab and the free atom, and is negative where the atom binds. A barrier for hopping is the highest saddle on the lowest route that was found from the adatom's lowest site to a copy of it, less that site's energy. A structure counts as rearranged, and not as a site, if an atom of the slab has left its place, or if the adatom lies over 2 Å below where it would touch the slab from above (by covalent radii).", "doubts": ["Some of these results are doubtful; see the notes after them."], "energies_eV": {"barrier for hopping, in the easiest direction": {"r²SCAN+rVV10": 0.259, "rev-vdW-DF2": 0.237, "PBEsol": 0.212, "HSE06": 0.292}, "barrier for hopping, in any other direction": {"r²SCAN+rVV10": 0.64, "rev-vdW-DF2": 0.492, "PBEsol": 0.572, "HSE06": 0.613}, "adsorption energy": {"r²SCAN+rVV10": -1.681, "rev-vdW-DF2": -1.438, "PBEsol": -1.577, "HSE06+D3(BJ)": -1.564}}, "agreement_between_methods": ["The barrier for hopping spans 0.080 eV among these 4 methods, or 32% of their mean size.", "The adsorption energy spans 0.243 eV among these 4 methods, or 16% of their mean size.", "They agree on the sign of each energy that more than one of them gives."], "rates_per_second": {"about": "At 25, 100, 250 and 400 °C, for crossing one copy of that saddle from the site that its barrier counts from, by transition-state theory with no tunnelling or recrossing. Every method takes r²SCAN+rVV10's prefactors, which treat the adatom alone, on a held slab, as a quantum harmonic oscillator. The prefactors haven't been checked against measurements, and an error of 0.1 eV in a barrier changes a rate 49-fold at 25 °C and 5.6-fold at 400 °C.", "hopping, in the easiest direction": {"prefactor": "2.1e12, 2.0e12, 2.0e12, 2.0e12 (from vibrations of 1.2, 2.7 and 3.7 THz at the site, and 1.8 and 3.1 THz across the saddle)", "r²SCAN+rVV10": "8.6e7, 6.5e8, 6.5e9, 2.3e10", "rev-vdW-DF2": "2.0e8, 1.3e9, 1.1e10, 3.4e10", "PBEsol": "5.3e8, 2.8e9, 1.8e10, 5.3e10", "HSE06": "2.4e7, 2.3e8, 3.1e9, 1.3e10", "fastest_over_slowest": "23, 12, 5.9, 4"}, "hopping, in any other direction": {"prefactor": "3.7e12, 3.7e12, 3.7e12, 3.7e12 (from vibrations of 1.2, 2.7 and 3.7 THz at the site, and 1.2 and 2.7 THz across the saddle)", "r²SCAN+rVV10": "5.6e1, 8.4e3, 2.5e6, 5.9e7", "rev-vdW-DF2": "1.8e4, 8.3e5, 6.7e7, 7.6e8", "PBEsol": "7.9e2, 6.9e4, 1.1e7, 1.9e8", "HSE06": "1.6e2, 1.9e4, 4.6e6, 9.4e7", "fastest_over_slowest": "3.2e2, 1.0e2, 27, 13"}}, "routes_in_r²SCAN+rVV10": {"barrier for hopping, in the easiest direction": "The route runs along [1-210]. On the corrected potential the route has 1 move, of 3.1 Å, and advances by (2.7, 1.5) Å.", "barrier for hopping, in any other direction": "The route runs across [1-210]. On the corrected potential the route has 2 moves, of 2.0 and 3.0 Å, and advances by (2.3, -4.4) Å."}, "sites_and_saddles_in_r²SCAN+rVV10": {"lowest site": {"nearest_neighbours_A": "1 N at 2.23, 1 Al at 2.61, 1 Al at 3.09, 1 Al at 3.11", "height_over_the_clean_slab's_outermost_atom_A": 1.79, "most_displaced_atom_of_the_slab": "Al, by 0.21 Å", "adatom's_Bader_charge_e": -0.13, "adatom's_Hirshfeld_moment_muB": 0.52, "cell's_moment_muB": 1.0, "highest_filled_and_lowest_empty_level_at_the_sampled_k_points_from_the_vacuum_eV": {"r²SCAN+rVV10": [-4.57, -3.42], "HSE06+D3(BJ)": [-4.64, -3.09]}, "atoms_around_the_adatom_A": "Ag 0.00 0.00 0.00; N 0.61 -1.19 -1.78; Al -0.91 1.66 -1.79; Al 1.70 0.11 -2.58; Al -1.07 -1.37 -2.58; N 0.78 1.76 -2.64; N -1.93 0.31 -2.64; Al 1.45 -2.76 -2.00; N 3.33 0.29 -1.79; N -2.13 -2.62 -1.79; N -1.76 3.24 -1.80; Al 1.80 3.13 -1.99; Al -3.64 0.22 -1.99"}, "saddle of the hop in the easiest direction": {"energy_over_the_lowest_site_eV": 0.259, "nearest_neighbours_A": "2 N at 2.60, 1 Al at 2.65, 1 N at 2.80, 2 Al at 2.92", "height_over_the_clean_slab's_outermost_atom_A": 1.65, "most_displaced_atom_of_the_slab": "Al, by 0.14 Å", "adatom's_Bader_charge_e": -0.07, "adatom's_Hirshfeld_moment_muB": 0.45, "cell's_moment_muB": 1.0, "highest_filled_and_lowest_empty_level_at_the_sampled_k_points_from_the_vacuum_eV": {"r²SCAN+rVV10": [-4.62, -3.62], "HSE06+D3(BJ)": [-4.63, -3.31]}, "adatom's_rough_share_of_the_motion_along_the_path": 0.97, "atoms_around_the_adatom_A": "Ag 0.00 0.00 0.00; N 1.97 -0.48 -1.63; N -0.70 -1.91 -1.63; Al 0.36 -0.68 -2.53; N -0.53 0.99 -2.57; Al -2.19 0.90 -1.72; Al 0.47 2.32 -1.72; Al 2.84 -2.03 -1.85; Al 0.11 -3.48 -1.85; Al -2.38 -2.13 -2.39; Al 3.10 0.79 -2.39; N 2.19 2.45 -2.45; N -3.25 -0.46 -2.45"}, "saddle of the hop in another direction": {"energy_over_the_lowest_site_eV": 0.64, "nearest_neighbours_A": "2 Al at 2.71", "height_over_the_clean_slab's_outermost_atom_A": 2.06, "most_displaced_atom_of_the_slab": "Al, by 0.09 Å", "adatom's_Bader_charge_e": -0.17, "adatom's_Hirshfeld_moment_muB": 0.5, "cell's_moment_muB": 1.0, "highest_filled_and_lowest_empty_level_at_the_sampled_k_points_from_the_vacuum_eV": {"r²SCAN+rVV10": [-4.84, -4.21], "HSE06+D3(BJ)": [-4.99, -3.89]}, "adatom's_rough_share_of_the_motion_along_the_path": 0.98, "atoms_around_the_adatom_A": "Ag 0.00 0.00 0.00; Al -1.56 -0.32 -2.19; Al 1.13 1.12 -2.19; N 0.12 -0.22 -2.97; N -2.42 1.24 -2.08; N 0.31 2.70 -2.08; Al 1.01 -1.89 -2.84; N -0.08 -3.13 -2.06; N 2.65 -1.67 -2.06; Al -1.33 2.49 -2.84"}}, "in_the_other_searches": {"rev-vdW-DF2": {"lowest site": {"nearest_neighbours_A": "1 N at 2.25, 1 Al at 2.63, 1 Al at 3.14, 1 Al at 3.15", "size_of_the_adatom's_moment_muB": 0.5}, "saddle of the easiest hop": {"nearest_neighbours_A": "2 N at 2.66, 1 Al at 2.70, 1 N at 2.84, 1 Al at 2.90, 1 Al at 2.91", "size_of_the_adatom's_moment_muB": 0.44}}, "PBEsol": {"lowest site": {"nearest_neighbours_A": "1 N at 2.20, 1 Al at 2.59, 2 Al at 3.09", "size_of_the_adatom's_moment_muB": 0.51}, "saddle of the easiest hop": {"nearest_neighbours_A": "2 N at 2.57, 1 Al at 2.62, 1 N at 2.77, 1 Al at 2.87, 1 Al at 2.88", "size_of_the_adatom's_moment_muB": 0.43}}}, "clean_surface": {"band_edges_on_a_Γ_centred_2x2_mesh_from_the_vacuum_eV": {"r²SCAN+rVV10": [-5.83, -2.68], "HSE06+D3(BJ)": [-6.3, -2.43]}, "the_same_at_the_k_points_of_the_adatom's_runs,_which_can_miss_the_edges": {"r²SCAN+rVV10": [-5.83, -2.68], "HSE06+D3(BJ)": [-6.3, -2.43]}}, "free_atom": {"moment_muB": {"r²SCAN+rVV10": 1.0, "rev-vdW-DF2": 1.0, "PBEsol": 1.0, "HSE06+D3(BJ)": 1.0}}, "notes_on_the_results": {"doubts": ["The separate search in rev-vdW-DF2 gave a lower barrier for hopping in any other direction. Its saddle isn't quite r²SCAN+rVV10's, so the difference may be a missed path's, and not the functional's."]}, "run_times": ["r²SCAN+rVV10 relaxation of a clean slab (96 atoms): 56 s on 16 vCPUs (AMD EPYC).", "search for sites and paths on the learned potential PET-MAD-S v1.6.0 (97 atoms): 190 s on 8 vCPUs (Intel Xeon).", "r²SCAN+rVV10 single points that steer the search in the DFT code, 10 runs (97 atoms): 40 to 228 s each on 16 vCPUs (AMD EPYC, AMD EPYC 9755, Intel Xeon, Intel Xeon Platinum 8488C).", "search for sites and paths on the learned potential PET-OMat-S v1.0.0, corrected to the DFT points so far, 9 runs (97 atoms): 200 to 600 s each on 8 vCPUs (AMD EPYC, Intel Xeon).", "r²SCAN+rVV10 points that settle a minimum, and its search for lower states, in the DFT code (97 atoms): 334 s on 16 vCPUs (AMD EPYC 9755).", "r²SCAN+rVV10 points that settle a saddle, and its search for lower states, in the DFT code, 3 runs (97 atoms): 340 to 727 s each on 16 vCPUs (Intel Xeon, Intel Xeon 6975P-C).", "r²SCAN+rVV10 single point of a clean slab, with the search for lower states, in the DFT code (96 atoms): 42 s on 16 vCPUs (AMD EPYC).", "r²SCAN+rVV10 states of a free atom in the DFT code (1 atoms): 31 s on 8 vCPUs (AMD EPYC).", "r²SCAN+rVV10 single point of a clean slab, for its band edges, in the DFT code (96 atoms): 10 s on one H200.", "r²SCAN+rVV10 single points for the adatom's vibrations in the DFT code, 3 runs (97 atoms): 158 to 398 s each on 16 vCPUs (AMD EPYC 9755, Intel Xeon).", "rev-vdW-DF2 relaxation of a clean slab, 2 runs (96 atoms): 24 to 69 s each on 16 vCPUs (AMD EPYC).", "rev-vdW-DF2 single point of a clean slab, with the search for lower states, in the DFT code (96 atoms): 47 s on 16 vCPUs (AMD EPYC).", "rev-vdW-DF2 states of a free atom in the DFT code (1 atoms): 23 s on 8 vCPUs (AMD EPYC).", "rev-vdW-DF2 points that settle a minimum, and its search for lower states, in the DFT code (97 atoms): 223 s on 16 vCPUs (Intel Xeon).", "rev-vdW-DF2 points that settle a saddle, and its search for lower states, in the DFT code, 4 runs (97 atoms): 108 to 480 s each on 16 vCPUs (AMD EPYC, Intel Xeon).", "rev-vdW-DF2 single points that steer the search in the DFT code, 6 runs (97 atoms): 38 to 99 s each on 16 vCPUs (AMD EPYC, AMD EPYC 9755, Intel Xeon, Intel Xeon 6975P-C).", "PBEsol relaxation of a clean slab, 2 runs (96 atoms): 17 to 50 s each on 16 vCPUs (AMD EPYC).", "PBEsol single point of a clean slab, with the search for lower states, in the DFT code (96 atoms): 44 s on 16 vCPUs (AMD EPYC).", "PBEsol states of a free atom in the DFT code (1 atoms): 12 s on 8 vCPUs (AMD EPYC).", "PBEsol points that settle a minimum, and its search for lower states, in the DFT code, 2 runs (97 atoms): 167 to 283 s each on 16 vCPUs (AMD EPYC 9755, Intel Xeon).", "PBEsol points that settle a saddle, and its search for lower states, in the DFT code, 3 runs (97 atoms): 147 to 244 s each on 16 vCPUs (AMD EPYC 9755, Intel Xeon, Intel Xeon 6975P-C).", "PBEsol single points that steer the search in the DFT code, 5 runs (97 atoms): 39 to 57 s each on 16 vCPUs (AMD EPYC, Intel Xeon, Intel Xeon 6975P-C).", "HSE06+D3(BJ) single point of a clean slab, with the search for lower states, in the DFT code (96 atoms): 28 s on one H100.", "HSE06+D3(BJ) states of a free atom in the DFT code (1 atoms): 24 s on 8 vCPUs (AMD EPYC).", "HSE06+D3(BJ) single point of a clean slab, for its band edges, in the DFT code (96 atoms): 8 s on one H100.", "HSE06+D3(BJ) single points, with the search for lower states, in the DFT code (97 atoms): 58 s on one H100."]}